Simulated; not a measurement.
{"formula": "RbNa7Co2O6", "space_group": "C2/m", "property": "altermagnetism and spin splitting", "method": {"name": "r²SCAN+U (U = 2.3 eV on Co)", "program": "dft", "known_error": "Its classing of a given order agreed with a second analysis for all 137 antiferromagnets in our tests, so it is as sure as the calculated order and structure."}, "notes": ["These values belong to the calculated collinear order, which may well not be the real one, and another order would have others.", "In the calculated order, spins are opposed in all of the Co–Co pairs at 4.36 Å and in none at 5.40 Å. The real crystal's pattern can be another.", "The remaining notes are on the crystal's structure and ground state.", "In our tests on oxides, the gap in r²SCAN with a U missed measured ones by 0.5 eV on average, and was about as often too wide as too narrow.", "r²SCAN+U can choose the wrong magnetic order, or give one to a crystal that really has none."], "values": {"is_altermagnet": false, "largest_spin_moment_within_a_sphere_μB": 2.37}, "structure": {"cell": {"a": 10.708, "b": 4.357, "c": 10.724, "beta": 91.92}, "sites": [["Rb", "2a", 0, 0, 0], ["Na", "2d", 0, 0.5, 0.5], ["Na", "4i", 0.1439, 0, 0.7189], ["Na", "4i", 0.2361, 0, 0.4063], ["Na", "4i", 0.2743, 0, 0.1055], ["Co", "4i", 0.4136, 0, 0.7605], ["O", "4i", 0.3156, 0, 0.8968], ["O", "4i", 0.3236, 0, 0.6045], ["O", "4i", 0.4163, 0, 0.2734]], "relaxed_in": "r²SCAN+U (U = 2.3 eV on Co)", "starting_structure": "a measured one from the Crystallography Open Database"}, "ground_state": {"method": "r²SCAN+U", "program": "dft", "energy_above_hull_meV_per_atom": 0, "magnetic_order": "antiferromagnetic"}, "notes_on_the_results": {"notes": ["It isn't an altermagnet, since a translation takes one spin's atoms to the other's, which makes the two spins' bands the same at every k-point. None of the orders that were searched is one."]}}